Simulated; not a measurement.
{"formula": "Sc2TeSe", "space_group": "P6_3/mmc", "property": "electric field gradients and quadrupole couplings", "method": {"name": "r²SCAN", "program": "dft", "known_error": "In our tests on 74 crystals, 83 quadrupole couplings of various elements lay typically 10% from the measured ones, and within 25% four times in five, though small ones can be far off."}, "notes": ["The gradients are for atoms at rest. Vzz is the tensor's principal value of largest size. A coupling is the size of eQVzz/h, for the isotope's tabulated quadrupole moment Q (Stone, IAEA, INDC(NDS)-0833, 2021).", "Spin–orbit coupling is left out, which can move the gradients at and beside Te. In our tests it moved some heavy elements' by next to nothing, and Bi's in Bi₂Se₃ by over half."], "caution": "Some of these results are doubtful; see the notes after them.", "structure": {"cell": {"a": 3.958, "c": 13.312}, "sites": [["Sc", "4f", "1/3", "2/3", 0.6075], ["Te", "2c", "1/3", "2/3", 0.25], ["Se", "2a", 0, 0, 0]], "relaxed_in": "r²SCAN", "starting_structure": "a guess, made by putting other elements into another crystal's structure, and relaxing or resizing it with learned potentials"}, "values": {"sites": {"Sc": {"Vzz_1e21_V_per_m2": -0.51, "asymmetry": 0.0, "Vzz_axis": "along c", "isotope": "45Sc", "quadrupole_coupling_size_MHz": 2.73, "highest_NQR_line_MHz": 0.584}, "Te": {"Vzz_1e21_V_per_m2": 5.08, "asymmetry": 0.0}, "Se": {"Vzz_1e21_V_per_m2": -1.04, "asymmetry": 0.0}}}, "ground_state": {"method": "r²SCAN", "program": "dft", "energy_above_hull_meV_per_atom": 0, "magnetic_order": "none"}, "notes_on_the_results": {"notes": ["At Te and Se, a coarser mesh of k-points may change the gradient by up to a quarter, or by 0.04 × 10²¹ V/m² where it is small.", "The remaining notes are on the crystal's structure and ground state.", "Learned potentials relaxed some other structures of this formula and put them higher, and DFT didn't calculate them, so one may still be lower."]}, "run_times": {"this_property": ["r²SCAN single point with electric field gradients (8 atoms, 3,087 k-points): 12 s on 16 vCPUs (AMD EPYC).", "r²SCAN single point with electric field gradients (8 atoms, 1,280 k-points): 20 s on 4 vCPUs (AMD EPYC).", "Together these used 4.5 vCPU-minutes."]}}